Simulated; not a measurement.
{"formula": "Ba2Se3", "space_group": "I4_1md", "property": "band gap", "method": {"name": "HSE06, without phonons or spin–orbit coupling, but for the values that name the coupling", "program": "dft", "known_error": "In our tests on 150 semiconductors to which it gave 1 to 4 eV, HSE06 missed the measured gap by 0.3 eV on average, and was up to about 1 eV too narrow in ionic ones."}, "notes": ["HSE06's band edges were sought on its k-mesh, at points where the ground state's bands lie at or near their edges, and where its own levels pointed to a narrower gap. So a place that symmetry doesn't fix is usually taken from those bands, and is only rough.", "Coordinates of k are in the reciprocal axes of the conventional cell."], "values": {"band_gap_eV": 1.55, "gap_type": "direct", "valence_top_at": "near k = (0.5, 0, 0)", "conduction_bottom_at": "near k = (0.5, 0, 0)", "least_direct_gap_eV": 1.55, "band_gap_with_spin_orbit_eV": 1.54}, "structure": {"cell": {"a": 6.135, "c": 16.841}, "sites": [["Ba", "4a", 0, 0, 0], ["Ba", "4a", 0, 0, 0.3967], ["Se", "4a", 0, 0, 0.1961], ["Se", "8b", 0, 0.3045, 0.8318]], "relaxed_in": "r²SCAN+rVV10", "starting_structure": "a calculated one from the Alexandria database"}, "ground_state": {"method": "r²SCAN+rVV10", "program": "dft", "energy_above_hull_meV_per_atom": 48, "band_gap_eV": 0.95, "magnetic_order": "none"}, "notes_on_the_results": {"notes": ["The gap with spin–orbit coupling is HSE06's, less the 0.01 eV that the coupling takes from the gap in r²SCAN on this structure."]}, "run_times": {"this_property": ["HSE06 single point with band energies (10 atoms, 75 k-points, bands at 7 k-points): 52 s on 16 vCPUs (AMD EPYC).", "r²SCAN single point, 2 runs (10 atoms): 10 s (32 k-points) and 14 s (147 k-points) on 4 vCPUs (AMD EPYC).", "r²SCAN single point with band energies, 2 runs (10 atoms, 32 k-points): 20 s (bands at 41 k-points) and 27 s (bands at 47 k-points) on 4 vCPUs (AMD EPYC).", "r²SCAN+SOC single point with band energies (10 atoms, 32 k-points, with a search for the band edges over many further k-points): 42 s on 16 vCPUs (AMD EPYC).", "Together these used 30 vCPU-minutes.", "Of these, the runs added for a study of the band edges with spin–orbit coupling (methods run: r²SCAN, r²SCAN+SOC) used 16 vCPU-minutes.", "A calculation may also rest on runs that weren't added for it."]}}